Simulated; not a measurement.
{"formula": "Li2PaIrO6", "space_group": "R-3", "property": "Mössbauer parameters", "of": {"nucleus": "193Ir"}, "method": {"name": "r²SCAN", "program": "dft", "known_error": "These runs use the DFT code's usual PAW data, as the ground state did."}, "notes": ["The hyperfine field rests on the calculated magnetic order, leaves out its orbital and dipolar parts, which can be as large, and isn't given as a value. It has hardly been tested at this nucleus, and may be several times off.", "Spin–orbit coupling is left out, which can move the gradients at and beside Pa and Ir. In our tests it moved some heavy elements' by next to nothing, and Bi's in Bi₂Se₃ by over half.", "The gradients are those of the magnetic state, whose order, uneven filling of the orbitals or slight distortion can give a site a gradient or an asymmetry that the structure's symmetry forbids.", "The gradient at Ir depends on how its open d shell is filled, which spin–orbit coupling, left out here, can change. In our tests on four salts of Fe with nearly degenerate d orbitals, the splittings were mostly 1.6 to 3 times too large.", "The remaining notes are on the crystal's structure and ground state.", "Few compounds of Pa have been made, so a missing competing phase is likelier than usual.", "The magnetic orders were compared without spin–orbit coupling, which is strong on Ir, and can change which is lowest.", "r²SCAN can choose the wrong magnetic order, or give one to a crystal that really has none."], "caution": "The crystal's structure or ground state is in some doubt; see the notes after the results.", "values": {"sites": {"Ir": {"isomer_shift_mm_per_s": -0.11, "quadrupole_splitting_mm_per_s": 3.15, "Vzz_1e21_V_per_m2": 20.3, "asymmetry": 0.13, "Vzz_axis": "at 24° to its shortest bond (to O)", "contact_hyperfine_field_T": null}}}, "structure": {"cell": {"a": 5.147, "c": 15.099}, "sites": [["Li", "6c", 0, 0, 0.2031], ["Pa", "3a", 0, 0, 0], ["Ir", "3b", 0, 0, 0.5], ["O", "18f", 0.0078, 0.3692, 0.2407]], "relaxed_in": "r²SCAN", "starting_structure": "a calculated one from the Alexandria database"}, "ground_state": {"method": "r²SCAN", "program": "dft", "energy_above_hull_meV_per_atom": 71, "magnetic_order": "antiferromagnetic"}, "notes_on_the_results": {"notes": ["The parameters are for atoms at rest. Velocities are for the γ ray of 73 keV. The splitting has the sign of eQVzz, for the ground level's tabulated quadrupole moment Q of +751 mb (Stone, IAEA, INDC(NDS)-0833, 2021).", "At Ir the calculation gives a contact hyperfine field of size 62.0 T.", "By Löwdin's projections in the DFT code, Ir's d orbitals hold 6.73 electrons, and dxy + dx²−y² − (dxz + dyz)/2 − dz² is +0.43, with z along the axis of Vzz. These counts move charge from anions to cations, so they compare only between sites with like neighbours, and to about 0.03 electron. A positive imbalance makes Vzz more positive, but uneven p orbitals, which aren't counted, often outweigh it.", "The isomer shift is against Ir metal, from the density at the nucleus by a straight line that is fitted to the measured shifts of 7 sites. So few sites make the known error itself unsure, and five of them are complex ions, which we calculated in salts of our own choice.", "The remaining notes are on the crystal's structure and ground state.", "In its magnetic order, a distortion strains the crystal by up to 0.7% and shifts atoms by up to 0.05 Å, which is averaged out in the structure that is given.", "Without a U, the gap in r²SCAN of a compound with moments on an open d shell can be several times too narrow.", "We don't give the band gap with spin–orbit coupling, which is in doubt."]}, "run_times": {"this_property": ["r²SCAN single point with electric field gradients (20 atoms, 256 k-points, spin-polarised): 82 s on 16 vCPUs (Intel Xeon).", "r²SCAN single point (20 atoms, 256 k-points, spin-polarised): 24 s on 16 vCPUs (AMD EPYC).", "Together these used 28 vCPU-minutes."]}}